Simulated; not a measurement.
{"material": "amorphous SiO₂/largely crystalline HfO₂ with an oxide layer of 75% Y and 25% Ta", "family": "dipole layers between amorphous silica and largely crystalline hafnia", "design": {"dopant": "Y", "codopant": "Ta", "share": 25}, "added_cations_1e14_per_cm2": {"Ta": 1.81, "Y": 5.44}, "method": "Learned potentials made this structure. NEP89 quenched the two films, and PET-MAD relaxed them, and then, with every mass set to 25 u, melted the middle of the stack at 5000 K, held it at 3200 K for 4.5 ps, cooled it to 1400 K in 9 ps and then to 100 K, and relaxed it. r²SCAN at 500 eV (PAW, Γ point, dipole correction) then relaxed it for up to 12 steps, towards 0.12 eV/Å. Atoms tagged 0 stayed where the potentials put them, and those tagged 2 moved as one body. The undoped stacks' and crystalline oxides' values were calculated beforehand in the DFT code, with the same PAW files. A threshold shift is the vacuum step of a blank, which is the same stack with a layer of HfO₂, less this stack's.", "check_against_measurements": "This method missed its check: for six elements, differences between mean shifts were 0.32 V off, where 0.25 was allowed and predicting no change gives 0.44. That supports a large change's direction, and not its size. The other quantities are unchecked. Measured with Y alone, in other stacks: −0.14 V for 0.1 nm of its oxide, and −0.22 V for 0.7 nm (Zheng et al., IEEE Transactions on Electron Devices, 2022).", "limits": "There is no silicon channel, gate metal or fixed charge, and the layer was put at the interface by hand. The potentials have no explicit long-range electrostatics. PET-MAD's energies favour large dipoles more than r²SCAN's do, so it probably exaggerates differences between layers. The slab's free faces can set its gap. The melt's height is fixed by an assumed volume for each oxide, which the added thickness mostly repeats.", "note": "This is one small glass. Its step scatters from glass to glass by 0.6 to 1.2 V, depending on the layer, so only the mean of many is a prediction. A state's shares are as the DFT code divides it among the atoms, and another division would give other shares.", "zero_of_the_shifts": "The blank only adds HfO₂ to HfO₂, which should shift nothing, yet its vacuum step lies 0.26 ± 0.05 V from that of the stack with no layer, for an unknown cause. So the zero of these shifts is unsure by about that much, and those from the blank were mostly more negative than the measured ones. This layer's mean shift is negative from the blank and positive from the stack with no layer, so the calculation doesn't show which way it moves a threshold.", "threshold_shift_of_all_cells_V": {"mean": -0.205, "standard_error": 0.072, "cells": 128, "mean_from_the_stack_with_no_layer": 0.06}, "r2SCAN": {"vacuum_step_hafnia_less_silica_eV": 0.884, "slab_gap_eV": 2.892, "highest_filled_state_shares": {"O": 0.96, "Si": 0.0, "Hf": 0.04, "Y": 0.0, "Ta": 0.0}, "lowest_empty_state_shares": {"O": 0.61, "Si": 0.37, "Hf": 0.0, "Y": 0.02, "Ta": 0.0}, "threshold_shift_V": -1.768, "largest_force_left_eV_per_angstrom": 0.101, "dopants": {"Ta": {"effective_coordination_number": 4.75, "oxygen_bond_angstrom": 1.93, "share_of_its_oxygens_on_Si": 0.22, "share_of_its_oxygens_on_Hf": 0.33}, "Y": {"effective_coordination_number": 4.83, "oxygen_bond_angstrom": 2.256, "share_of_its_oxygens_on_Si": 0.42, "share_of_its_oxygens_on_Hf": 0.5}}, "Si_O_Si_bridges": 44, "oxygens_on_one_Si": 8, "O_O_bonds": 0}, "structure_from_the_learned_potentials": {"cell_angstrom": [10.5, 10.5, 29.0], "elements": "O Si O O O O Si O O O Si O O Si O O Si Si Si O O Si O O O Si Si O Si O O O Si O O Si Si O O Si O Si O Si O O O O Si Si O O Si O O Si O O Si O O O O O O O Si O O O Si O O O Hf O O O O O Hf O O Hf O O Hf O O O Hf O O O Hf O O O Hf O Hf O O O O O O O O O O O Hf O O Hf Hf Hf O O Hf O O Hf Hf Hf Hf Hf Hf Hf O O O Hf Hf Hf O O O O O O Hf O O O O O O O Y O O Y O Ta O O Y Ta O O O Y Y Y", "tags": "0100100010110011011101001011001101001001100010000001001000010111011011111122122211121122122121122121112221121222221121222221212221111111211112121111111111111111111111", "positions_angstrom": [[7.891, 5.193, 6.173], [9.416, 1.751, 10.171], [6.822, 0.282, 7.903], [1.609, 0.13, 7.853], [1.774, 1.513, 10.144], [0.536, 1.276, 5.732], [8.693, 3.921, 6.837], [8.406, 7.182, 7.874], [6.212, 2.123, 11.651], [0.491, 7.145, 7.766], [9.029, 4.664, 9.948], [7.892, 1.757, 9.682], [2.058, 3.404, 5.223], [9.74, 7.282, 8.813], [9.908, 6.051, 9.878], [6.73, 8.708, 9.91], [4.563, 2.6, 8.111], [0.161, 7.104, 12.882], [2.638, 5.423, 11.56], [7.696, 4.898, 10.713], [5.439, 8.671, 7.606], [9.721, 9.358, 11.088], [3.94, 5.146, 5.084], [1.858, 6.798, 5.494], [1.288, 5.953, 12.353], [4.308, 0.776, 5.783], [7.69, 6.461, 13.33], [0.275, 8.441, 11.908], [6.03, 9.64, 8.756], [7.02, 7.79, 5.7], [5.843, 9.953, 12.1], [0.262, 7.648, 14.368], [7.302, 1.797, 8.169], [9.688, 8.721, 9.593], [4.41, 7.724, 5.338], [0.564, 7.515, 6.17], [6.835, 8.777, 11.555], [9.622, 7.086, 5.542], [4.414, 2.258, 5.034], [2.93, 2.375, 10.841], [9.881, 0.504, 11.118], [1.221, 1.483, 8.656], [6.127, 2.892, 8.209], [3.434, 6.524, 5.82], [4.014, 5.45, 12.358], [3.928, 3.719, 7.157], [5.436, 10.142, 5.426], [4.317, 1.161, 7.374], [8.194, 6.815, 6.294], [3.628, 3.622, 5.568], [8.135, 2.38, 6.885], [5.24, 7.817, 15.058], [0.884, 2.815, 6.152], [3.536, 6.479, 7.43], [10.128, 1.482, 8.763], [1.424, 10.497, 6.231], [8.848, 4.271, 8.398], [2.868, 0.084, 5.495], [5.616, 8.594, 5.989], [9.777, 3.292, 10.725], [0.703, 9.109, 5.913], [6.738, 7.32, 12.235], [2.299, 3.819, 11.294], [5.175, 0.192, 9.755], [10.112, 3.799, 6.064], [3.942, 2.812, 9.607], [3.824, 5.929, 8.899], [1.507, 2.741, 7.668], [5.163, 5.405, 9.445], [8.352, 9.236, 11.956], [5.366, 0.808, 11.291], [2.669, 6.084, 10.007], [1.312, 5.599, 18.277], [7.79, 5.796, 18.393], [10.048, 0.598, 22.436], [8.3, 9.982, 22.15], [10.109, 0.879, 20.188], [6.548, 9.66, 23.961], [8.299, 7.258, 21.958], [8.296, 2.008, 21.95], [7.806, 7.043, 16.779], [5.215, 3.893, 18.946], [6.436, 5.419, 16.261], [4.797, 8.512, 23.539], [10.134, 5.788, 20.256], [2.846, 3.426, 20.282], [1.296, 8.514, 23.542], [1.296, 4.735, 22.152], [6.658, 8.601, 17.317], [4.797, 9.983, 22.147], [8.297, 3.259, 23.536], [6.434, 1.138, 20.338], [8.298, 4.733, 22.15], [3.058, 6.119, 20.117], [9.682, 4.883, 18.436], [3.048, 1.967, 23.906], [3.052, 7.218, 23.914], [6.41, 2.282, 16.717], [6.547, 5.847, 22.441], [3.044, 0.777, 20.339], [10.364, 2.595, 16.168], [10.176, 0.555, 16.213], [4.795, 4.734, 22.151], [6.544, 7.219, 23.909], [6.546, 1.967, 23.904], [8.171, 3.489, 19.245], [0.439, 8.51, 19.05], [4.793, 7.259, 21.954], [8.188, 0.407, 18.262], [4.795, 2.008, 21.95], [10.044, 1.966, 23.909], [1.297, 9.984, 22.149], [3.047, 0.598, 22.435], [1.294, 7.261, 21.96], [9.732, 6.107, 16.836], [8.259, 1.671, 19.851], [8.299, 8.511, 23.54], [3.254, 4.649, 18.677], [3.046, 9.66, 23.962], [1.294, 2.011, 21.952], [4.796, 3.259, 23.536], [10.049, 9.658, 23.965], [10.044, 7.216, 23.918], [1.205, 6.946, 19.861], [10.047, 5.849, 22.444], [1.488, 1.985, 19.702], [1.295, 3.261, 23.538], [6.549, 0.596, 22.434], [3.046, 5.849, 22.443], [6.428, 0.022, 17.008], [8.745, 3.569, 16.725], [1.372, 0.473, 18.266], [4.9, 0.521, 18.334], [6.822, 4.038, 17.674], [3.15, 0.524, 17.288], [4.578, 2.004, 19.8], [6.546, 4.407, 23.964], [0.311, 3.057, 18.256], [4.763, 2.509, 14.15], [3.107, 2.415, 18.176], [2.681, 9.01, 16.675], [10.046, 4.406, 23.966], [10.083, 10.031, 18.087], [3.045, 4.407, 23.966], [4.573, 0.061, 15.779], [0.814, 4.148, 15.139], [7.948, 7.348, 14.658], [6.813, 5.08, 13.444], [3.443, 5.233, 16.708], [1.857, 2.129, 13.125], [9.24, 9.497, 14.917], [3.829, 1.333, 11.724], [7.406, 0.221, 15.174], [4.68, 5.711, 14.935], [9.256, 6.209, 12.723], [3.642, 8.732, 15.076], [2.296, 1.576, 15.719], [9.342, 2.463, 14.243], [0.27, 3.578, 13.137], [3.253, 1.378, 14.126], [9.245, 8.674, 16.816], [3.169, 9.992, 13.688], [2.844, 7.041, 14.665], [5.863, 4.357, 11.464], [1.314, 6.152, 16.053], [7.066, 2.297, 14.684]]}, "structure_after_r2SCAN": {"cell_angstrom": [10.5, 10.5, 29.0], "elements": "O Si O O O O Si O O O Si O O Si O O Si Si Si O O Si O O O Si Si O Si O O O Si O O Si Si O O Si O Si O Si O O O O Si Si O O Si O O Si O O Si O O O O O O O Si O O O Si O O O Hf O O O O O Hf O O Hf O O Hf O O O Hf O O O Hf O O O Hf O Hf O O O O O O O O O O O Hf O O Hf Hf Hf O O Hf O O Hf Hf Hf Hf Hf Hf Hf O O O Hf Hf Hf O O O O O O Hf O O O O O O O Y O O Y O Ta O O Y Ta O O O Y Y Y", "tags": "0100100010110011011101001011001101001001100010000001001000010111011011111122122211121122122121122121112221121222221121222221212221111111211112121111111111111111111111", "positions_angstrom": [[7.891, 5.193, 6.173], [9.415, 1.756, 10.151], [6.822, 0.282, 7.903], [1.609, 0.13, 7.853], [1.764, 1.492, 10.129], [0.536, 1.276, 5.732], [8.693, 3.921, 6.837], [8.406, 7.182, 7.874], [6.296, 1.998, 11.638], [0.491, 7.145, 7.766], [8.974, 4.663, 9.941], [7.895, 1.763, 9.667], [2.058, 3.404, 5.223], [9.74, 7.282, 8.813], [9.85, 6.059, 9.882], [6.784, 8.697, 9.842], [4.563, 2.6, 8.111], [0.063, 7.1, 12.749], [2.561, 5.495, 11.419], [7.603, 4.805, 10.648], [5.439, 8.671, 7.606], [9.702, 9.358, 11.026], [3.94, 5.146, 5.084], [1.858, 6.798, 5.494], [1.193, 5.958, 12.233], [4.308, 0.776, 5.783], [7.603, 6.348, 13.136], [0.272, 8.411, 11.768], [6.03, 9.64, 8.756], [7.02, 7.79, 5.7], [5.817, 9.85, 12.033], [0.03, 7.697, 14.214], [7.302, 1.797, 8.169], [9.661, 8.752, 9.52], [4.41, 7.724, 5.338], [0.564, 7.515, 6.17], [6.822, 8.703, 11.482], [9.622, 7.086, 5.542], [4.414, 2.258, 5.034], [2.793, 2.408, 10.982], [9.84, 0.493, 11.094], [1.221, 1.483, 8.656], [6.127, 2.892, 8.209], [3.434, 6.524, 5.82], [3.905, 5.38, 12.276], [3.928, 3.719, 7.157], [5.436, 10.142, 5.426], [4.317, 1.161, 7.374], [8.194, 6.815, 6.294], [3.628, 3.622, 5.568], [8.135, 2.38, 6.885], [4.958, 7.865, 14.618], [0.884, 2.815, 6.152], [3.536, 6.479, 7.43], [10.121, 1.481, 8.741], [1.424, 10.497, 6.231], [8.848, 4.271, 8.398], [2.868, 0.084, 5.495], [5.616, 8.594, 5.989], [9.763, 3.306, 10.681], [0.703, 9.109, 5.913], [6.692, 7.2, 12.018], [2.213, 4.012, 10.839], [5.148, 0.132, 9.724], [10.112, 3.799, 6.064], [3.971, 2.721, 9.642], [3.813, 6.034, 8.928], [1.507, 2.741, 7.668], [5.086, 5.357, 9.442], [8.343, 9.163, 11.92], [5.384, 0.74, 11.247], [2.704, 6.421, 10.017], [0.968, 5.561, 17.962], [7.448, 5.818, 18.087], [9.652, 0.568, 22.046], [7.904, 9.952, 21.759], [9.731, 0.837, 19.771], [6.152, 9.63, 23.571], [7.903, 7.228, 21.567], [7.899, 1.978, 21.56], [7.481, 7.09, 16.495], [4.855, 3.888, 18.624], [6.119, 5.471, 15.956], [4.401, 8.482, 23.148], [9.762, 5.817, 19.878], [2.474, 3.408, 19.921], [0.9, 8.484, 23.152], [0.9, 4.705, 21.762], [6.322, 8.676, 16.888], [4.401, 9.953, 21.756], [7.9, 3.229, 23.146], [6.05, 1.122, 19.921], [7.902, 4.703, 21.76], [2.7, 6.116, 19.771], [9.33, 4.904, 18.118], [2.652, 1.937, 23.515], [2.656, 7.188, 23.524], [6.078, 2.338, 16.437], [6.151, 5.817, 22.05], [2.668, 0.769, 19.937], [10.108, 2.619, 15.84], [9.905, 0.571, 15.9], [4.399, 4.704, 21.76], [6.148, 7.189, 23.519], [6.15, 1.937, 23.513], [7.837, 3.464, 18.81], [0.193, 8.524, 18.64], [4.397, 7.229, 21.564], [7.835, 0.421, 17.879], [4.399, 1.978, 21.56], [9.647, 1.936, 23.518], [0.9, 9.954, 21.759], [2.65, 0.568, 22.044], [0.898, 7.231, 21.569], [9.398, 6.106, 16.526], [7.878, 1.662, 19.475], [7.902, 8.481, 23.15], [2.901, 4.658, 18.347], [2.65, 9.63, 23.572], [0.897, 1.981, 21.562], [4.4, 3.229, 23.145], [9.653, 9.628, 23.575], [9.648, 7.186, 23.528], [0.868, 6.954, 19.51], [9.65, 5.819, 22.053], [1.12, 1.982, 19.354], [0.899, 3.231, 23.148], [6.153, 0.566, 22.044], [2.65, 5.819, 22.052], [6.142, 0.115, 16.639], [8.384, 3.514, 16.183], [1.062, 0.508, 17.871], [4.51, 0.552, 17.882], [6.433, 4.079, 17.374], [2.784, 0.63, 16.847], [4.207, 1.984, 19.427], [6.15, 4.377, 23.573], [-0.081, 3.06, 17.904], [4.691, 2.697, 13.888], [2.72, 2.473, 17.778], [2.483, 9.108, 16.277], [9.65, 4.376, 23.576], [9.767, 10.062, 17.764], [2.649, 4.377, 23.575], [4.294, 0.251, 15.26], [0.603, 4.219, 14.916], [7.734, 7.32, 14.41], [6.794, 4.938, 13.27], [3.135, 5.309, 16.411], [2.052, 2.364, 12.56], [8.929, 9.545, 14.624], [3.889, 1.288, 11.674], [7.179, 0.36, 14.871], [4.382, 5.715, 14.649], [9.193, 6.148, 12.576], [3.347, 8.739, 14.647], [2.048, 1.689, 15.17], [9.319, 2.454, 13.859], [0.251, 3.66, 12.901], [3.344, 1.378, 13.845], [8.928, 8.699, 16.525], [2.897, 10.01, 13.287], [2.55, 7.06, 14.33], [5.752, 4.188, 11.366], [1.014, 6.225, 15.816], [7.046, 2.533, 14.467]]}, "run_times": ["melt and quench of 2 cells with the learned potential PET-MAD, 64 runs (166 atoms): 3,038 to 5,411 s each on 4 vCPUs (AMD EPYC).", "r²SCAN relaxation, 128 runs (166 atoms): 117 to 782 s each on 16 vCPUs (AMD EPYC, Intel Xeon).", "HSE06 single point, 4 runs (166 atoms): 373 to 841 s each on 16 vCPUs (AMD EPYC, Intel Xeon)."]}